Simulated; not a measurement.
{"formula": "AgSnP2Se6", "space_group": "C2", "property": "electric field gradients and quadrupole couplings", "method": {"name": "r²SCAN+rVV10", "program": "dft", "known_error": "In our tests on 74 crystals, 83 quadrupole couplings of various elements lay typically 10% from the measured ones, and within 25% four times in five, though small ones can be far off."}, "notes": ["The gradients are for atoms at rest. Vzz is the tensor's principal value of largest size. A site's number counts its element's sites in the structure's order.", "Spin–orbit coupling is left out, which can move the gradients at and beside Sn. In our tests it moved some heavy elements' by next to nothing, and Bi's in Bi₂Se₃ by over half."], "caution": "Some of these results are doubtful; see the notes after them.", "values": {"sites": {"Ag": {"Vzz_1e21_V_per_m2": -1.96, "asymmetry": 0.69, "Vzz_axis": "at 48° to its shortest bond (to Se)"}, "Sn": {"Vzz_1e21_V_per_m2": -1.1, "asymmetry": 0.77}, "P": {"Vzz_1e21_V_per_m2": -0.1, "asymmetry": 0.94}, "Se1": {"Vzz_1e21_V_per_m2": 40.6, "asymmetry": 0.46}, "Se2": {"Vzz_1e21_V_per_m2": 40.0, "asymmetry": 0.49}, "Se3": {"Vzz_1e21_V_per_m2": 40.3, "asymmetry": 0.51}}}, "structure": {"cell": {"a": 6.568, "b": 11.387, "c": 7.095, "beta": 107.9}, "sites": [["Ag", "2a", 0, 0, 0], ["Sn", "2a", 0, 0.6642, 0], ["P", "4c", 0.0547, 0.3313, 0.1681], ["Se", "4c", 0.2429, 0.1714, 0.2641], ["Se", "4c", 0.2349, 0.3335, 0.7403], ["Se", "4c", 0.2479, 0.4896, 0.2665]], "relaxed_in": "r²SCAN+rVV10", "starting_structure": "a calculated one, made by putting other elements into a structure from the Materials Project or the Crystallography Open Database and relaxing it with the learned potential PET-OMat"}, "ground_state": {"method": "r²SCAN+rVV10", "program": "dft", "energy_above_hull_meV_per_atom": 18, "magnetic_order": "none"}, "notes_on_the_results": {"notes": ["By Löwdin's projections, Ag's d orbitals hold 9.91 electrons, and dxy + dx²−y² − (dxz + dyz)/2 − dz² is 0.00, with z along the axis of Vzz. These counts move charge from anions to cations, so they compare only between sites with like neighbours, and to about 0.03 electron. A positive imbalance makes Vzz more positive, but uneven p orbitals, which aren't counted, often outweigh it.", "At Sn, P, Se1, Se2 and Se3, a coarser mesh of k-points may change the gradient by up to a quarter, or by 0.04 × 10²¹ V/m² where it is small.", "Where the asymmetry is near 1, Vzz's sign and axis say little."]}, "run_times": {"this_property": ["r²SCAN+rVV10 single point with electric field gradients, 2 runs (10 atoms): 43 s (800 k-points) and 80 s (1,859 k-points) on 16 vCPUs (AMD EPYC).", "r²SCAN+rVV10 single point (10 atoms, 384 k-points): 38 s on 16 vCPUs (AMD EPYC).", "Together these used 43 vCPU-minutes."]}}